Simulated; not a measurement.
{"formula": "Y2Pt3Zn", "space_group": "Fmmm", "property": "optical response and colour of a metal", "method": {"name": "r²SCAN", "program": "dft", "known_error": "In our tests on 21 metals, its reflectance near 633 nm missed the measured one by 4 percentage points in the median, but by 19 to 28 in copper, TiN and AuAl₂, and in an earlier test by 38 in VN."}, "notes": ["The spectrum is that of independent particles, without local fields or spin–orbit coupling. The free electrons' damping isn't calculated, but taken as 0.1 eV. The transitions between bands are smeared by 0.1 eV, and their lifetimes, which would smooth peaks and dips, are left out.", "A reflectance is a flat surface's at normal incidence, and the colour is that of its mirror reflection in daylight. They and ε are means over polarisations. The film is free-standing and has that mean ε, and the sunlight is AM1.5G. The sphere is far smaller than the wavelength, and a value for a range is a mean over photon energy.", "The lowest plasmon is taken as the first energy at which ε₁ rises through zero with an ε₂ under 2, or under 5 if that zero is sharp. The strongest peak of energy loss can lie far higher. Over 8 eV ε₁ often grazes zero, so the plasmon can be many eV wide, and another zero could have counted. Its energy hasn't been tested against measurement."], "structure": {"cell": {"a": 7.177, "b": 8.528, "c": 15.791}, "sites": [["Y", "8f", 0.25, 0.25, 0.25], ["Y", "8g", 0.2493, 0, 0], ["Pt", "8i", 0, 0, 0.1786], ["Pt", "16m", 0, 0.2553, 0.0835], ["Zn", "8i", 0, 0, 0.3347]], "relaxed_in": "r²SCAN", "starting_structure": "a guess, made by putting other elements into a known structure and scaling its cell"}, "values": {"unscreened_plasma_energy_of_free_electrons_eV": 3.77, "least_unscreened_plasma_energy_over_polarisations_eV": 3.44, "polarisation_of_plasmon_and_onset": "along b", "lowest_plasmon_eV": 12.19, "interband_onset_eV": null, "reflectance_percent": {"450 nm": 48, "550 nm": 48, "633 nm": 48, "650 nm": 48}, "permittivity_at_633_nm": {"ε1": 1.1, "ε2": 15}, "interband_ε2": {"0.5 eV": 76, "0.75 eV": 38, "1 eV": 23, "1.25 eV": 17, "1.5 eV": 17, "2 eV": 15, "3 eV": 14, "5 eV": 6.5}, "colour_CIELAB": {"L*": 75, "a*": 0, "b*": 0, "C*": 0}, "sunlight_absorbed_by_an_opaque_piece_percent": 43, "daylight_through_a_10_nm_film_percent": 29, "width_of_hyperbolic_range_eV": 0.0, "absorption_of_a_small_sphere_in_water_um2_per_um3": {"400 to 700 nm": 16, "700 to 1350 nm": 7.1}, "mean_interband_ε2_from_800_to_2500_nm": 30}, "ground_state": {"method": "r²SCAN", "program": "dft", "energy_above_hull_meV_per_atom": 120, "magnetic_order": "none"}, "notes_on_the_results": {"notes": ["The free electrons' plasma energy is 3.77 eV (3.4 along a, 4.1 along b and 3.7 along c). The plasmon is given for light polarised along b, where the crystal conducts best. That polarisation's ε₁ first rises through zero at 1.84 eV, but with an ε₂ of 13 that is too damped to count as a plasmon. The lowest zero that is sharp, or has little loss, is the plasmon at 12.19 eV.", "For light polarised along b, the ε₂ of the transitions between bands is already over 1 at 0.3 eV, the lowest energy that is looked at, so no onset is given. A clear window, in which it stays under 1 just above the plasmon, is looked for only where the plasmon lies under 5 eV.", "At 633 nm, by axis, ε is 1.3 + 15i along a, 2.0 + 14i along b and −0.14 + 15i along c. Depending on the polarisation, it reflects 48% along a, 46% along b and 49% along c, a contrast of 3 points.", "The absorption of a small sphere of it in water has no strong, clear peak between 0.5 and 5 eV, but rises to 78 μm² per μm³ by 5 eV. The sphere's plasmon needs ε₁ near −3.5 and a small ε₂.", "From 1.20 eV to 1.97 eV, ε₁ is negative for one polarisation and positive for another, and that is the widest of several such stretches. But to count as hyperbolic it has to be larger in size than ε₂ in both, and no such range is 0.05 eV wide. Within that stretch it comes nearest at 1.48 eV, where ε is 7.0 + 18i along a, −7.8 + 17i along b and −4.3 + 17i along c.", "The remaining notes are on the crystal's structure and ground state.", "Another structure of this formula, one from Alexandria in space group P6_3/mmc, lies 82 meV per atom below the crystal."]}, "run_times": {"this_property": ["r²SCAN single point with independent-particle optics (12 atoms, 256 k-points, 210 bands, k·p interpolation between the k-points): 2.6 min on 4 vCPUs (AMD EPYC)."]}}